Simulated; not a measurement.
{"subject": "Diffusion of S along the Σ19 (116)[1-10] symmetric tilt boundary of Mo (bcc)", "series": ["Solutes and the host's own atoms diffusing along the Σ19 (116)[1-10] symmetric tilt boundary of Mo (bcc), in which the moving element changes", "Diffusion of S along grain boundaries of Mo (bcc), in which the boundary changes", "Diffusion of S along the Σ19 (116)[1-10] symmetric tilt boundary of metals, in which the host changes"], "method": "Plane-wave PAW r²SCAN, at a cutoff of 450 eV, with no spin–orbit coupling, zero-point energy, tunnelling or entropy. The periodic cell has 108 sites and one defect, 8.2 Å from its images. Its size is fixed, as are the atoms at its second boundary, 14.1 Å away. The perfect crystal's cell has 128 sites, and meshes that are about as dense. A learned potential proposed the defect's forms and the hops between them, some of several atoms at once, within about 4.5 Å of the boundary. An optimiser of ours then relaxed on r²SCAN's forces the forms that might be lowest, and the forms and saddles of the lowest routes, aiming at 0.03 eV/Å, on 6 k-points and with a Gaussian smearing of 0.25 eV. Those runs had no spin. It passed by those of the host's hops that the potential, corrected by the case's DFT results, put about 0.3 eV or more under their route's top. Hops in which atoms pass from site to site in a ring round the cell were left out. Each relaxed hop was traced from end to end, in steps that move no atom by more than about 1 Å, so a short one may have no points but its ends and its top. No frequencies were calculated. Each energy is a single point on 32 k-points, with a search for lower electronic states, extrapolated from a smearing of 0.15 eV. There the program solves a few k-points and interpolates to the rest, and the search's trials take a coarser mesh. The other methods are such single points on r²SCAN's deciding structures, on 32 k-points, scaled to their own volume of Mo: PBEsol (300 eV, lengths × 0.9932) and RPBE (300 eV, lengths × 1.008). Lengths, charges and moments are r²SCAN's. A route is a chain of hops that carries S on without end, at least partly along the named direction, and its migration barrier is its highest point over that defect's lowest form. A guest and its vacancy or extra atom travel together, within about half the cell's width, so routes on which they part are left out. Each activation energy counts from the lowest state in its own cell, so where the boundary binds the mover it can have a higher one than the crystal and still carry more. An activation energy adds the cost of forming that defect from the lowest state of S in the same cell, with the host's atoms taken from or given to the perfect crystal.", "known_errors": "In random cases without a gap, a second search, twice as hard and on another potential, changed the easiest direction's value by 0.03 eV on average (2% of the mean value), and by over 0.1 eV in 4 of 32, and the other direction's by 0.02 eV on average (1% of the mean value), and by over 0.1 eV in 3 of 32. In tests, mostly of metals' grain boundaries, a new search in a cell of about twice the area changed the easiest direction's value by 0.15 eV on average (8% of the mean value), and by over 0.1 eV in 7 of 12, and the other direction's by 0.13 eV on average (6% of the mean value), and by over 0.1 eV in 3 of 11. One ordered boundary or interface at 0 K isn't a real one, which is more disordered and has many routes.", "lab_check": "This sort missed its lab check, of activation energies in metals. Differences between guests in one metal were off by 0.41 eV, or 148% of their measured size. Differences between metals' self-diffusion were off by 0.50 eV, or 54% of their measured size. Most guests' measurements are of the triple product, which includes segregation, and were compared with the route's top over the guest in the perfect crystal. The median of three of our higher-energy boundaries stood for a polycrystal. Each was taken in its easiest direction, though a real polycrystal needs the harder ones too.", "clean_boundary": {"method": "r²SCAN", "crystal": "bcc", "sigma": 19, "disorientation_deg": 26.53, "energy_J_m2": 2.155, "excess_volume_A": 0.3, "work_of_separation_J_m2": 4.65, "roomiest_hole_radius_A": 2.23, "roomiest_hole_radius_in_the_bulk_A": 1.76, "repeat_in_coincidence_cells": 1, "found_by": "A search of 2,052 trials on interatomic potentials, ranked by the learned PET-MAD, varied the grains' slide, the boundary's number of atoms and its repeat, at the crystal's composition. r²SCAN relaxed the lowest candidates, and this is the lowest of those that ended soundly, or the simplest that ties with it. Another form lies within 3% of its energy."}, "in_the_perfect_crystal": [{"defect": "S on a site", "searched": {"PET-MAD": {"starts": 5, "forms": 1}, "r²SCAN": {"forms": 1}}, "forms": [{"form": "A", "S": {"neighbours_A": {"Mo": [2.55, 2.57, 2.59, 2.61, 2.82, 2.85, 2.87, 2.9, 2.97, 3.16, 3.17]}, "next_atom_beyond_those_A": 3.2, "Voronoi_volume_A3": 15.5, "from_the_nearest_Mo_site_A": 0.23, "Bader_charge_e": -1.05}, "over_the_lowest_form_eV": {"r²SCAN": 0.0}}], "lowest_form_over_the_lowest_state_of_S_here_eV": {"r²SCAN": 0.0, "PBEsol": 0.0, "RPBE": 0.0}}, {"defect": "S in place of Mo, with one Mo vacancy", "not_calculated": "The learned potential put this defect's forms, and any routes that it found, over 1 eV above another's."}, {"defect": "S as an interstitial, or on a site beside an interstitial Mo atom", "searched": {"PET-MAD": {"starts": 35, "forms": 1, "paths": 18}, "r²SCAN": {"forms": 1, "paths": 1}}, "forms": [{"form": "A", "S": {"neighbours_A": {"Mo": [2.14, 2.14, 2.3, 2.3, 2.3, 2.3]}, "next_atom_beyond_those_A": 3.56, "Voronoi_volume_A3": 11.3, "from_the_nearest_Mo_site_A": 1.57, "Bader_charge_e": -1.26}, "over_the_lowest_form_eV": {"r²SCAN": 0.0}}], "lowest_form_over_the_lowest_state_of_S_here_eV": {"r²SCAN": 2.59, "PBEsol": 2.84, "RPBE": 2.5}, "main_hops": [{"hop": 1, "between_forms": ["A", "A"], "atoms_that_move_A": [["S", 1.58]], "S_at_the_top": {"neighbours_A": {"Mo": [2.15, 2.15, 2.18, 2.23]}, "next_atom_beyond_those_A": 2.58, "Voronoi_volume_A3": 12.0, "Bader_charge_e": -1.17}, "top_over_its_two_ends_eV": {"r²SCAN": [0.31, 0.31]}, "top_over_the_lowest_form_eV": {"r²SCAN": 0.31}}], "lowest_route_in_any_direction": {"hops_in_a_repeat": 2, "repeat_A": 3.15, "highest_hop": 1, "migration_barrier_eV": {"r²SCAN": 0.31, "PBEsol": 0.27, "RPBE": 0.25}}}], "at_the_boundary": [{"defect": "S on a site", "searched": {"PET-MAD": {"starts": 33, "forms": 16}, "r²SCAN": {"forms": 2}}, "forms": [{"form": "A", "S": {"height_A": 0.54, "neighbours_A": {"Mo": [2.44, 2.46, 2.5, 2.56, 2.56, 2.58, 2.58, 2.8, 2.8]}, "next_atom_beyond_those_A": 3.24, "Voronoi_volume_A3": 13.4, "from_the_nearest_Mo_site_A": 0.06, "Bader_charge_e": -1.25}, "over_the_lowest_form_eV": {"r²SCAN": 0.0}}], "lowest_form_over_the_lowest_state_of_S_here_eV": {"r²SCAN": 0.5, "PBEsol": 0.35, "RPBE": 0.48}}, {"defect": "S in place of Mo, with one Mo vacancy", "not_calculated": "The learned potential put this defect's forms, and any routes that it found, over 1 eV above another's."}, {"defect": "S as an interstitial, or on a site beside an interstitial Mo atom", "searched": {"PET-MAD": {"starts": 234, "forms": 108, "paths": 769}, "r²SCAN": {"forms": 16, "paths": 13, "further_tops_looked_at": 23}}, "forms": [{"form": "A", "S": {"height_A": 0.53, "neighbours_A": {"Mo": [2.39, 2.46, 2.47, 2.53, 2.53, 2.57, 2.66]}, "next_atom_beyond_those_A": 3.28, "Voronoi_volume_A3": 15.0, "from_the_nearest_Mo_site_A": 1.57, "Bader_charge_e": -1.15}, "host_atoms_well_off_their_sites": 2, "over_the_lowest_form_eV": {"r²SCAN": 0.0}}, {"form": "B", "S": {"height_A": 0.52, "neighbours_A": {"Mo": [2.4, 2.46, 2.47, 2.52, 2.54, 2.57, 2.66]}, "next_atom_beyond_those_A": 3.26, "Voronoi_volume_A3": 15.0, "from_the_nearest_Mo_site_A": 1.57, "Bader_charge_e": -1.15}, "host_atoms_well_off_their_sites": 1, "over_the_lowest_form_eV": {"r²SCAN": 0.0}}, {"form": "C", "S": {"height_A": 0.47, "neighbours_A": {"Mo": [2.34, 2.44, 2.44, 2.44, 2.44, 2.47, 2.51]}, "next_atom_beyond_those_A": 3.22, "Voronoi_volume_A3": 13.4, "from_the_nearest_Mo_site_A": 2.13, "Bader_charge_e": -1.25}, "over_the_lowest_form_eV": {"r²SCAN": 0.45}}, {"form": "D", "S": {"height_A": 0.92, "neighbours_A": {"Mo": [2.3, 2.38, 2.43, 2.44, 2.48, 2.52, 2.6]}, "next_atom_beyond_those_A": 3.15, "Voronoi_volume_A3": 13.5, "from_the_nearest_Mo_site_A": 1.97, "Bader_charge_e": -1.23}, "over_the_lowest_form_eV": {"r²SCAN": 0.59}}, {"form": "E", "S": {"height_A": 0.53, "neighbours_A": {"Mo": [2.35, 2.37, 2.42, 2.42, 2.57, 2.58]}, "next_atom_beyond_those_A": 3.31, "Voronoi_volume_A3": 15.9, "from_the_nearest_Mo_site_A": 1.24, "Bader_charge_e": -1.08}, "Mo_atom_farthest_off_a_site": {"height_A": 0.53, "neighbours_A": {"Mo": [2.39, 2.57, 2.58, 2.6, 2.67, 2.81, 2.81, 2.83, 3.11, 3.12]}, "next_atom_beyond_those_A": 3.46, "Voronoi_volume_A3": 15.5, "from_the_nearest_Mo_site_A": 1.33}, "S_to_that_A": 4.58, "host_atoms_well_off_their_sites": 2, "over_the_lowest_form_eV": {"r²SCAN": 2.61}}], "lowest_form_over_the_lowest_state_of_S_here_eV": {"r²SCAN": 0.0, "PBEsol": 0.0, "RPBE": 0.0}, "main_hops": [{"hop": 1, "between_forms": ["C", "D"], "atoms_that_move_A": [["S", 2.62]], "S_at_the_top": {"height_A": 0.25, "neighbours_A": {"Mo": [2.24, 2.24, 2.39, 2.44]}, "next_atom_beyond_those_A": 2.7, "Voronoi_volume_A3": 14.8, "Bader_charge_e": -1.12}, "top_over_its_two_ends_eV": {"r²SCAN": [0.85, 0.71]}, "top_over_the_lowest_form_eV": {"r²SCAN": 1.3}}, {"hop": 2, "between_forms": ["one that isn't listed", "one that isn't listed"], "atoms_that_move_A": [["S", 2.1], ["Mo", 1.91], ["Mo", 1.89], ["Mo", 1.23]], "S_at_the_top": {"height_A": 0.31, "neighbours_A": {"Mo": [2.28, 2.34, 2.42, 2.51, 2.52, 2.64, 2.64, 2.65]}, "next_atom_beyond_those_A": 3.15, "Voronoi_volume_A3": 13.2, "Bader_charge_e": -1.17}, "top_over_the_lowest_form_eV": {"r²SCAN": 3.46}}, {"hop": 3, "between_forms": ["B", "E"], "atoms_that_move_A": [["Mo", 2.4], ["S", 1.6], ["Mo", 1.1]], "S_at_the_top": {"height_A": 0.53, "neighbours_A": {"Mo": [2.27, 2.3, 2.39, 2.4, 2.64, 2.66]}, "next_atom_beyond_those_A": 3.43, "Voronoi_volume_A3": 15.5, "Bader_charge_e": -1.1}, "top_over_its_two_ends_eV": {"r²SCAN": [3.53, 0.92]}, "top_over_the_lowest_form_eV": {"r²SCAN": 3.53}}], "lowest_route_along_[1-10]": {"hops_in_a_repeat": 2, "repeat_A": {"[1-10]": 4.46, "[33-1]": 0.0}, "highest_hop": 1, "migration_barrier_eV": {"r²SCAN": 1.3, "PBEsol": 1.31, "RPBE": 1.21}}, "lowest_route_along_[33-1]": {"hops_in_a_repeat": 7, "repeat_A": {"[1-10]": 0.0, "[33-1]": 6.87}, "highest_hop": 3, "migration_barrier_eV": {"r²SCAN": 3.53, "PBEsol": 3.47, "RPBE": 3.24}}}], "result": {"in the perfect crystal": {"carried_in_r²SCAN_by": "S as an interstitial, or on a site beside an interstitial Mo atom", "activation_energy_eV": {"r²SCAN": 2.89, "PBEsol": 3.12, "RPBE": 2.75}}, "along [1-10]": {"carried_in_r²SCAN_by": "S as an interstitial, or on a site beside an interstitial Mo atom", "activation_energy_eV": {"r²SCAN": 1.3, "PBEsol": 1.31, "RPBE": 1.21}}, "along [33-1]": {"carried_in_r²SCAN_by": "S as an interstitial, or on a site beside an interstitial Mo atom", "activation_energy_eV": {"r²SCAN": 3.53, "PBEsol": 3.47, "RPBE": 3.24}}, "segregation_energy_eV_negative_if_bound": {"r²SCAN": -3.32, "PBEsol": -3.0, "RPBE": -2.96}, "easiest_top_over_the_lowest_state_in_the_perfect_crystal_eV": {"r²SCAN": -2.02, "PBEsol": -1.69, "RPBE": -1.75}, "easiest_direction_less_the_perfect_crystal_eV": {"r²SCAN": -1.59, "PBEsol": -1.8, "RPBE": -1.54}, "agreement": "The methods agree on the sign. In r²SCAN, PBEsol and RPBE the activation energy is lower along the boundary. They span 0.26 eV, or 14% of the largest.", "with_the_segregation_energy_counted": {"about": "That difference plus the segregation energy is the change in the activation energy of the flux of S, while it's dilute and in equilibrium with the perfect crystal. A strongly bound one soon fills its sites, and then gains less.", "easiest_direction_less_the_perfect_crystal_eV": {"r²SCAN": -4.91, "PBEsol": -4.81, "RPBE": -4.5}, "agreement": "The methods agree on the sign. In r²SCAN, PBEsol and RPBE that flux has a lower activation energy along the boundary. They span 0.41 eV, or 8% of the largest."}, "log10_rates": {"about": "The common logarithm of (kT/h) exp(−E/kT), per second, with that activation energy as E. The prefactor is assumed, and entropies and correlation are left out, so it may be off by a few powers of ten.", "at_100_C": {"easiest direction": {"r²SCAN": -4.7, "PBEsol": -4.8, "RPBE": -3.5, "spread": 1.3}, "perfect crystal": {"r²SCAN": -26.1, "PBEsol": -29.2, "RPBE": -24.3, "spread": 4.9}}, "at_400_C": {"easiest direction": {"r²SCAN": 3.4, "PBEsol": 3.3, "RPBE": 4.1, "spread": 0.8}, "perfect crystal": {"r²SCAN": -8.5, "PBEsol": -10.2, "RPBE": -7.4, "spread": 2.8}}}}, "structures": {"of": "S as an interstitial, or on a site beside an interstitial Mo atom, at the boundary, relaxed in r²SCAN", "cell_A": [[4.4559, 6.867, 0.0], [-4.4559, 6.867, 0.0], [0.0, 0.0, 28.1964]], "boundary_at_z_A": 14.1, "symbols": "Mo Mo Mo Mo Mo Mo Mo Mo Mo Mo Mo Mo Mo Mo Mo Mo Mo Mo Mo Mo Mo Mo Mo Mo Mo Mo Mo Mo Mo Mo Mo Mo Mo Mo Mo Mo Mo Mo Mo Mo Mo Mo Mo Mo Mo Mo Mo Mo Mo Mo Mo Mo Mo Mo Mo Mo Mo Mo Mo Mo Mo Mo Mo Mo Mo Mo Mo Mo Mo Mo Mo Mo Mo Mo Mo Mo Mo Mo Mo Mo Mo Mo Mo Mo Mo Mo Mo Mo Mo Mo Mo Mo Mo Mo Mo Mo Mo Mo Mo Mo Mo Mo Mo Mo Mo Mo Mo Mo S", "lowest_form_A": [[1.11, 2.81, 0.49], [3.34, 4.98, 0.5], [1.11, 0.24, 1.03], [3.34, 2.45, 1.87], [3.34, 0.03, 26.59], [1.11, 4.84, 27.13], [3.34, 2.54, 27.31], [1.11, 9.68, 0.49], [3.34, 11.85, 0.5], [1.11, 7.11, 1.03], [3.34, 9.32, 1.87], [3.34, 6.89, 26.59], [1.11, 11.71, 27.13], [3.34, 9.41, 27.31], [1.12, 4.7, 2.19], [3.34, 6.81, 2.62], [1.12, 2.09, 3.31], [3.35, 4.31, 3.72], [1.12, 6.46, 4.21], [3.35, 1.75, 4.79], [1.12, 3.94, 5.26], [3.35, 6.11, 5.74], [1.12, 1.4, 6.29], [3.35, 3.58, 6.78], [1.12, 5.74, 7.28], [3.36, 1.04, 7.82], [1.13, 3.21, 8.32], [3.35, 5.39, 8.8], [1.13, 0.68, 9.34], [3.35, 2.86, 9.85], [1.12, 5.03, 10.3], [3.35, 0.34, 10.89], [1.13, 2.48, 11.38], [3.36, 4.71, 11.8], [1.07, 6.85, 12.42], [3.37, 2.11, 12.95], [1.12, 4.3, 13.23], [3.36, 4.05, 14.63], [1.18, 1.86, 14.65], [2.41, 6.55, 14.62], [1.09, 4.38, 16.02], [3.33, 2.11, 16.27], [3.32, 4.75, 17.43], [1.1, 2.54, 17.88], [3.32, 0.39, 18.37], [1.1, 5.11, 18.95], [3.32, 2.92, 19.39], [1.1, 0.76, 19.92], [3.33, 5.46, 20.43], [1.1, 3.29, 20.95], [3.33, 1.11, 21.42], [1.11, 5.83, 21.99], [3.34, 3.65, 22.46], [1.1, 1.49, 22.97], [3.34, 6.19, 23.49], [1.11, 4.03, 24.01], [3.34, 1.82, 24.44], [1.11, 6.55, 25.06], [3.34, 4.42, 25.53], [1.11, 2.18, 25.94], [1.12, 11.57, 2.19], [3.35, 13.68, 2.62], [1.12, 8.96, 3.31], [3.35, 11.17, 3.72], [1.12, 13.32, 4.21], [3.35, 8.62, 4.79], [1.12, 10.8, 5.26], [3.35, 12.98, 5.74], [1.12, 8.26, 6.29], [3.35, 10.44, 6.78], [1.12, 12.61, 7.29], [3.35, 7.9, 7.81], [1.12, 10.08, 8.32], [3.35, 12.26, 8.81], [1.13, 7.56, 9.33], [3.36, 9.72, 9.84], [1.13, 11.9, 10.32], [3.36, 7.2, 10.88], [1.13, 9.35, 11.38], [3.37, 11.55, 11.8], [1.18, 13.74, 12.39], [3.32, 8.93, 12.91], [1.18, 11.22, 13.24], [3.38, 10.82, 14.63], [1.12, 8.8, 14.67], [3.58, 13.41, 14.22], [1.16, 11.24, 16.05], [3.31, 8.98, 16.35], [1.03, 6.91, 16.86], [3.34, 11.61, 17.44], [1.1, 9.4, 17.89], [3.33, 7.25, 18.36], [1.1, 11.96, 18.95], [3.33, 9.78, 19.41], [1.1, 7.62, 19.93], [3.33, 12.32, 20.43], [1.1, 10.16, 20.95], [3.33, 7.98, 21.42], [1.1, 12.7, 21.99], [3.33, 10.52, 22.47], [1.11, 8.35, 22.97], [3.34, 13.06, 23.49], [1.11, 10.9, 24.01], [3.34, 8.69, 24.44], [1.11, 13.42, 25.06], [3.34, 11.28, 25.53], [1.11, 9.05, 25.94], [1.14, 0.05, 16.88], [0.34, -0.57, 14.63]], "top_of_the_easiest_route_A": [[1.11, 2.81, 0.49], [3.34, 4.98, 0.5], [1.11, 0.24, 1.03], [3.34, 2.45, 1.87], [3.34, 0.03, 26.59], [1.11, 4.84, 27.13], [3.34, 2.54, 27.31], [1.11, 9.68, 0.49], [3.34, 11.85, 0.5], [1.11, 7.11, 1.03], [3.34, 9.32, 1.87], [3.34, 6.89, 26.59], [1.11, 11.71, 27.13], [3.34, 9.41, 27.31], [1.13, 4.7, 2.19], [3.36, 6.8, 2.62], [1.14, 2.07, 3.3], [3.37, 4.29, 3.72], [1.14, 6.43, 4.2], [3.38, 1.72, 4.78], [1.16, 3.9, 5.25], [3.39, 6.07, 5.73], [1.17, 1.36, 6.27], [3.4, 3.53, 6.78], [1.17, 5.7, 7.27], [3.4, 0.98, 7.8], [1.18, 3.16, 8.3], [3.41, 5.33, 8.8], [1.2, 0.63, 9.3], [3.42, 2.79, 9.85], [1.2, 4.97, 10.29], [3.48, 0.26, 10.84], [1.19, 2.4, 11.36], [3.42, 4.62, 11.78], [1.17, 6.78, 12.45], [3.38, 1.97, 13.03], [1.12, 4.24, 13.19], [3.27, 4.02, 14.59], [1.08, 1.88, 14.68], [3.03, 6.71, 15.43], [1.04, 4.44, 16.0], [3.26, 2.2, 16.33], [1.05, 0.1, 16.83], [3.26, 4.8, 17.46], [1.04, 2.6, 17.89], [3.26, 0.45, 18.39], [1.03, 5.15, 18.96], [3.27, 2.97, 19.42], [1.04, 0.79, 19.91], [3.28, 5.5, 20.45], [1.05, 3.33, 20.95], [3.29, 1.16, 21.44], [1.06, 5.87, 21.99], [3.3, 3.69, 22.48], [1.07, 1.52, 22.97], [3.31, 6.22, 23.5], [1.08, 4.05, 24.02], [3.31, 1.85, 24.44], [1.09, 6.57, 25.06], [3.32, 4.43, 25.54], [1.1, 2.19, 25.94], [1.13, 11.56, 2.19], [3.36, 13.67, 2.62], [1.14, 8.94, 3.3], [3.37, 11.15, 3.72], [1.14, 13.3, 4.2], [3.38, 8.58, 4.78], [1.16, 10.77, 5.25], [3.39, 12.94, 5.73], [1.17, 8.22, 6.28], [3.4, 10.39, 6.77], [1.17, 12.56, 7.27], [3.41, 7.84, 7.81], [1.18, 10.02, 8.3], [3.42, 12.19, 8.78], [1.2, 7.48, 9.32], [3.42, 9.64, 9.84], [1.2, 11.82, 10.27], [3.41, 7.13, 10.86], [1.2, 9.22, 11.36], [3.43, 11.48, 11.76], [1.36, 13.69, 12.26], [3.4, 8.82, 13.01], [1.24, 10.96, 13.15], [3.35, 10.94, 14.59], [1.08, 8.75, 14.63], [3.3, 13.51, 15.21], [1.05, 11.34, 15.97], [3.26, 9.11, 16.38], [0.95, 6.97, 16.88], [3.25, 11.68, 17.45], [1.03, 9.49, 17.87], [3.26, 7.33, 18.41], [1.04, 12.02, 18.94], [3.27, 9.84, 19.43], [1.05, 7.67, 19.93], [3.28, 12.37, 20.45], [1.06, 10.2, 20.95], [3.28, 8.02, 21.45], [1.06, 12.74, 21.99], [3.3, 10.56, 22.48], [1.07, 8.38, 22.97], [3.31, 13.08, 23.5], [1.08, 10.92, 24.02], [3.31, 8.71, 24.45], [1.09, 13.44, 25.06], [3.32, 11.3, 25.54], [1.1, 9.06, 25.94], [-4.45, 6.01, 13.85]]}, "run_times": ["search for forms and paths on the learned potential PET-MAD, 20 runs (108 to 129 atoms): 3 to 1,119 s each on 8 vCPUs (AMD EPYC, Intel Xeon).", "search for forms and paths on the learned potential PET-MAD, 2 runs (107 to 109 atoms): 3,423 to 3,642 s each on 16 vCPUs (AMD EPYC).", "force constants on the learned potential PET-MAD, from which DFT's optimiser starts, 13 runs (108 to 109 atoms): 29 to 184 s each on 8 vCPUs (AMD EPYC, Intel Xeon).", "r²SCAN relaxations of forms, paths and saddles in the DFT code, 17 runs (108 to 109 atoms): 16 to 135 s each on one H100.", "r²SCAN single point, with a search for lower electronic states, in the DFT code, 12 runs (108 to 129 atoms): 33 to 43 s each on one H100.", "PBEsol stresses of the perfect crystal, for its lattice, in the DFT code (1 atoms): 5 s on 16 vCPUs (AMD EPYC).", "PBEsol single point, with a search for lower electronic states, in the DFT code, 6 runs (108 to 109 atoms): 428 to 601 s each on 8 vCPUs (AMD EPYC 9755, Intel Xeon).", "RPBE stresses of the perfect crystal, for its lattice, in the DFT code (1 atoms): 4 s on 16 vCPUs (AMD EPYC).", "RPBE single point, with a search for lower electronic states, in the DFT code, 6 runs (108 to 109 atoms): 476 to 689 s each on 8 vCPUs (AMD EPYC, AMD EPYC 9755).", "r²SCAN single point, with a search for lower electronic states, in the DFT code (108 atoms): 41 s on one H200.", "r²SCAN relaxations of forms, paths and saddles in the DFT code, 3 runs (128 to 129 atoms): 614 to 1,434 s each on 8 vCPUs (AMD EPYC, AMD EPYC 9755).", "PBEsol single point, with a search for lower electronic states, in the DFT code, 3 runs (128 to 129 atoms): 22 to 25 s each on one H100.", "RPBE single point, with a search for lower electronic states, in the DFT code, 3 runs (128 to 129 atoms): 16 to 24 s each on one H100.", "r²SCAN single point, with a search for lower electronic states, in the DFT code (128 atoms): 265 s on 16 vCPUs (AMD EPYC).", "PBEsol single point, with a search for lower electronic states, in the DFT code (128 atoms): 143 s on 16 vCPUs (AMD EPYC).", "RPBE single point, with a search for lower electronic states, in the DFT code (128 atoms): 108 s on 16 vCPUs (AMD EPYC)."]}